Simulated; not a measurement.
{"formula": "Ba3AlS5", "space_group": "I4/mcm", "property": "orbital make-up of the electronic states", "method": {"name": "r²SCAN+rVV10, with Löwdin's projections of the states", "program": "our DFT code", "known_error": "In our tests on 61 crystals, our DFT code and VASP agreed within 0.05 eV on a centre and 1 point on a share nine times in ten, but another choice of orbitals often changes a share by 10 to 60% of itself, and typically moves a centre by 0.1 eV, or by 0.3 for an early metal's d and 0.7 for a metal's p."}, "notes": ["Our DFT code projects the states on free atoms' orbitals, made orthogonal by Löwdin's method, and our own script averages over energy, so counts and shares are approximate.", "A shell's centre is the mean energy of the middle 80% of its filled states, over all its element's atoms, and its marks are the means around their 10% and 90% points. Its count includes its share of the bonds, so a formally empty shell has one too.", "Energies are from the Fermi level, and states are counted down to −17 eV. A shell may have gaps between its marks, so its centre is a mean and needn't be a level. Weight in a distant band can pull a mark far out, and the centre too.", "Densities of states are of both spins, and are converged to about 5%, except beside narrow peaks and in dips. Those at the Fermi level are averaged over about 0.1 eV, so beside a steep edge they take in its tail.", "The rest of the states lies in shells that aren't named, such as most elements' outer s, or in no orbital, as between the atoms. Most metals' empty p shells aren't projected on, so their neighbours' counts and shares take in part of that weight.", "The empty d shell of Ba is projected on for the shares, and not for the counts.", "The d shell of Ba is wide enough to take in part of the neighbours' states, so its weight at the Fermi level can be too high.", "These states are calculated without spin–orbit coupling, which would split Ba 5p.", "The remaining notes are on the crystal's structure and ground state.", "r²SCAN+rVV10 can give a metal moments that are too large, or that the real one lacks, and can choose the wrong order."], "structure": {"cell": {"a": 8.384, "c": 13.736}, "sites": [["Ba", "4a", 0, 0, 0.25], ["Ba", "8h", 0.1606, 0.6606, 0], ["Al", "4b", 0, 0.5, 0.25], ["S", "4c", 0, 0, 0], ["S", "16l", 0.1481, 0.6481, 0.35]], "relaxed_in": "r²SCAN+rVV10", "starting_structure": "a calculated one from the Alexandria database"}, "values": {"filled_shells": {"Ba 5p": {"electrons_per_atom": 6.0, "centre_eV": -11.73, "lower_mark_eV": -12.6, "upper_mark_eV": -10.6}, "Al 3p": {"electrons_per_atom": 1.8, "centre_eV": null, "lower_mark_eV": null, "upper_mark_eV": -2.1}, "S 3p": {"electrons_per_atom": 5.1, "centre_eV": -1.38, "lower_mark_eV": -3.2, "upper_mark_eV": -0.3}}, "states_at_the_fermi_level_per_eV_per_atom": 0.74, "mean_states_per_eV_per_atom_in_ranges_from_the_fermi_level": {"−1.5 to 0 eV": 1.2, "−0.3 to 0 eV": 1.14, "0 to 0.3 eV": 0.37, "0 to 1.5 eV": 0.075}, "shares_at_the_fermi_level_percent": {"S 3p": 91, "Ba 5d": 6, "the rest": 3}, "states_at_the_fermi_level_per_eV_per_atom_of_its_element": {"Ba 5d": 0.13, "Al 3p": 0.019, "S 3p": 1.22}}, "ground_state": {"method": "r²SCAN+rVV10", "program": "our DFT code", "energy_above_hull_meV_per_atom": 88, "magnetic_order": "ferromagnetic"}, "notes_on_the_results": {"notes": ["Part of Al 3p lies far down, among the s bands, which pull its lower mark down to −12.4 eV, and can pull its centre too, which comes out at −6.30 eV, so neither is given as a value.", "Within 1.5 eV of the Fermi level the density of states, per eV and atom and averaged over about 0.1 eV, is highest (1.42) at −1.30 eV. It stays above half of that from −1.88 to +0.03 eV, which reaches beyond those 1.5 eV. Within 1.5 eV of the Fermi level it is lowest (0.000) at the upper end of that range."]}, "run_times": {"this_property": ["Our DFT code, r²SCAN+rVV10 single point with density of states, 2 runs (18 atoms, 5×5×5 k-mesh, 10×10×10 k-mesh for the density of states, spin-polarised): 77 to 95 s each on 16 vCPUs (AMD EPYC).", "Of these, the runs added for the analysis of the shells (methods run: r²SCAN+rVV10) used 25 vCPU-minutes.", "Of these, the runs added for the analysis of the Fermi level (methods run: r²SCAN+rVV10) used 21 vCPU-minutes.", "A calculation may also rest on runs that weren't added for it."]}}